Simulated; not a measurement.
{"formula": "Ti2AlC", "space_group": "P6_3/mmc", "property": "the optical frequencies, with the atoms that move in each", "method": {"name": "lattice dynamics at Γ, starting from the crystal as relaxed in r²SCANh", "program": "our DFT code", "run_in": "r²SCANh", "as_run": ["Our DFT code calculated the vibrations at Γ from displacements in r²SCANh, for the relaxed crystal, in its magnetic order. No second code here has checked a metal's vibrations in a hybrid."], "in_general": "The harmonic frequencies at the zone centre of the primitive cell are calculated in the ground state's own method and magnetic order, for a metal or an insulator. They leave out the longitudinal shift, anharmonicity and the rest of the zone, so they can't show that a crystal is stable. Against 15 or more crystals' measurements, r²SCAN's and HSE06's highest frequency was typically 2 or 3% off, more if soft. Our DFT code gives the force constants, or VASP the forces on displaced atoms, from which our own scripts take them. The scripts impose the crystal's symmetry and the acoustic sum rule, and find the modes."}, "structure": {"cell": {"a": 3.048, "c": 13.683}, "sites": [["Ti", "4f", "1/3", "2/3", 0.5834], ["Al", "2c", "1/3", "2/3", 0.25], ["C", "2a", 0, 0, 0]], "relaxed_in": "r²SCANh", "starting_structure": "a calculated one from the Materials Project"}, "values": {"lowest_optical_vibration_at_Γ_in_cm⁻¹": 101, "highest_vibration_at_Γ_without_the_longitudinal_shift_in_cm⁻¹": 660}, "notes_on_the_results": {"notes": ["Our DFT code calculated the vibrations at Γ from displacements in r²SCANh, for the relaxed crystal, in its magnetic order. No second code here has checked a metal's vibrations in a hybrid.", "Optical vibrations at Γ in cm⁻¹, each with the element that has the largest share of its kinetic energy: 101 (×2, 89% Ti), 154 (90% Ti), 155 (×2, 94% Al), 184 (×2, 80% Al), 264 (80% Al), 276 (×2, 94% Ti), 276 (×2, 100% Ti), 324 (80% Al), 378 (100% Ti), 412 (80% Ti), 605 (90% C), 614 (90% C), 660 (×2, 89% C), 660 (×2, 89% C).", "Each element's frequency in cm⁻¹, if one of its atoms moved in every primitive cell, all in step, with the other atoms held, as a root mean square over sites and directions: Ti 277, Al 217 and C 610. That leaves out the forces between an atom and its own copies, the nearest 3.0 Å away, so an atom that moved alone could be far faster. The root mean square of all the frequencies at Γ, with the three acoustic ones as zero, is 378 cm⁻¹."]}, "run_times": {"this_calculation": ["Our DFT code, r²SCANh finite-difference Γ-point phonons with their ground state (8 atoms, 1,024 k-points, spin-polarised): 43 min on 32 vCPUs (Intel Xeon).", "Our DFT code, r²SCAN single point with band energies (8 atoms, 507 k-points, bands at 164 k-points): 6 s on 4 vCPUs (AMD EPYC).", "Together these used 23 vCPU-hours."]}}